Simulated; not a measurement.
{"formula": "NaCl", "space_group": "Fm-3m", "property": "surface energy and band edges", "of": {"face": "(2 1 0)", "termination": "NaCl, with NaCl at 1.25 Å beneath it as cut"}, "method": {"name": "r²SCAN on a slab, with HSE06 for the band edges that are marked so", "program": "dft", "known_error": "In our tests on ten faces, ionisation energies were on average 0.4 eV off in HSE06 and 0.8 in r²SCAN, and up to 1.1 and 1.7 too low (MgO), and seven faces' affinities 0.3 and 0.4 eV off on average, and up to 0.9 and 1.2; the surface energy is untested."}, "notes": ["The band edges are the crystal's own, and leave out the face's states in the gap.", "The cut breaks 17.1 Na–Cl (2.80 Å) bonds per nm², for the two new faces together.", "The slab is bare and stoichiometric. A learned potential (PET-OMat) chose its cut and starting positions, from which r²SCAN relaxed it, with its middle held. A reconstruction may have been missed.", "The remaining notes are on the crystal's structure and ground state.", "The gap of a halide in r²SCAN is typically 25 to 35% too narrow, by our tests."], "caution": "Some of these results are doubtful; see the notes after them.", "values": {"surface_energy_J_per_m2": 0.32, "ionisation_energy_eV": 7.03, "electron_affinity_eV": 1.06, "ionisation_energy_hse06_eV": 7.61, "electron_affinity_hse06_eV": 1.06, "gap_at_face_eV": 5.85, "empty_surface_states_below_conduction_bottom_eV": 0.12, "tensile_surface_stress_averaged_over_directions_N_per_m": 0.2, "outer_atoms_move_out_from_slab_middle_A": {"Na": -0.12, "Cl": 0.03}}, "measured": ["Measured on NaCl (Fm-3m): electron affinity 0.5 eV.", "Measured on NaCl (rock salt, Fm-3m): electron affinity 0.5 eV (single crystal, from lowering of Na work function at Na colloids in NaCl, photoconductivity versus photoemission threshold).", "Measured on NaCl (Fm-3m): electron affinity 0.8 eV (published photoelectric threshold minus luminescence-excitation gap).", "Measured on NaCl (Fm-3m): ionisation energy 9 eV.", "Measured on NaCl (Fm-3m): ionisation energy 8.54 eV (photoelectric threshold).", "Measured on NaCl (Fm-3m): surface energy 0.3 J/m² (single crystal)."], "structure": {"cell": {"a": 5.608}, "sites": [["Na", "4a", 0, 0, 0], ["Cl", "4b", 0.5, 0.5, 0.5]], "relaxed_in": "r²SCAN", "starting_structure": "a measured one from the Crystallography Open Database", "slab": {"atoms": 32, "thickness_A": 20.1, "surface_cell": {"a": 5.61, "b": 6.87, "gamma": 114.1}}}, "ground_state": {"method": "r²SCAN", "program": "dft", "energy_above_hull_meV_per_atom": 0, "magnetic_order": "none"}, "notes_on_the_results": {"notes": ["The lowest of the face's empty states lies only 1.18 eV under the vacuum level, and so may reach well outside the face.", "Another cut of this face gives 0.33 J/m²."]}, "run_times": {"this_property": ["The learned potential PET-OMat, first guess at the structure, which DFT may not use (2 atoms): 7 s on 4 vCPUs (Intel Xeon).", "The learned potential PET-OMat, screening and relaxations of candidate slabs, 3 runs (at most 128 atoms): from 22 s (1 face) to 50 s (7 faces) on 16 vCPUs (AMD EPYC), summing to 1.8 min.", "r²SCAN relaxation in a fixed cell, 3 runs (cell with vacuum): from 9 s (12 atoms, 25 k-points, 2 steps) to 15 s (16 atoms, 15 k-points, 4 steps) on 4 vCPUs (AMD EPYC), summing to 35 s.", "r²SCAN relaxation in a fixed cell, 7 runs (cell with vacuum): from 9 s (22 atoms, 15 k-points, 3 steps) to 23 s (48 atoms, 6 k-points, 4 steps) on 16 vCPUs (AMD EPYC), summing to 1.9 min.", "r²SCAN single point, 16 runs: from 5 s (2 atoms, 324 k-points) to 47 s (32 atoms, 12 k-points, cell with vacuum) on 4 vCPUs (AMD EPYC), summing to 3.6 min.", "r²SCAN single point, 4 runs (cell with vacuum): from 10 s (32 atoms, 16 k-points) to 35 s (48 atoms, 8 k-points) on 16 vCPUs (AMD EPYC), summing to 84 s.", "r²SCAN single point with band energies, 5 runs (cell with vacuum): from 8 s (16 atoms, 36 k-points, bands at 23 k-points) to 47 s (64 atoms, 8 k-points, bands at 18 k-points) on 16 vCPUs (AMD EPYC), summing to 2.1 min.", "r²SCAN single point with band energies, 2 runs (2 atoms, bands at 1 k-point): 3 s (5×5×5 k-mesh) and 5 s (6×6×6 k-mesh) on 4 vCPUs (AMD EPYC).", "HSE06 single point, 6 runs: from 5 s (2 atoms, 5×5×5 k-mesh) to 47 s (48 atoms, 3 k-points, cell with vacuum) on 16 vCPUs (AMD EPYC), summing to 2.7 min.", "Together these used 2.9 vCPU-hours.", "These runs were for 5 cuts of its faces together."]}}